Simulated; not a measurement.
{"formula": "Pt3As2", "space_group": "C2/c", "property": "optical response and colour of a metal", "method": {"name": "r²SCAN", "program": "dft", "known_error": "In our tests on 21 metals, its reflectance near 633 nm missed the measured one by 4 percentage points in the median, but by 19 to 28 in copper, TiN and AuAl₂, and in an earlier test by 38 in VN."}, "notes": ["The spectrum is that of independent particles, without local fields or spin–orbit coupling. The free electrons' damping isn't calculated, but taken as 0.1 eV. The transitions between bands are smeared by 0.1 eV, and their lifetimes, which would smooth peaks and dips, are left out.", "A reflectance is a flat surface's at normal incidence, and the colour is that of its mirror reflection in daylight. They and ε are means over polarisations. The film is free-standing and has that mean ε, and the sunlight is AM1.5G. The sphere is far smaller than the wavelength, and a value for a range is a mean over photon energy.", "The lowest plasmon is taken as the first energy at which ε₁ rises through zero with an ε₂ under 2, or under 5 if that zero is sharp. The strongest peak of energy loss can lie far higher. Over 8 eV ε₁ often grazes zero, so the plasmon can be many eV wide, and another zero could have counted. Its energy hasn't been tested against measurement."], "structure": {"cell": {"a": 11.379, "b": 6.243, "c": 5.177, "beta": 111.33}, "sites": [["Pt", "4e", 0, 0.0771, 0.25], ["Pt", "8f", 0.1206, 0.4148, 0.0967], ["As", "8f", 0.155, 0.2052, 0.7095]], "relaxed_in": "r²SCAN", "starting_structure": "a calculated one from the Alexandria database"}, "values": {"unscreened_plasma_energy_of_free_electrons_eV": 4.16, "least_unscreened_plasma_energy_over_polarisations_eV": 3.71, "polarisation_of_plasmon_and_onset": "in the direction in which the crystal conducts best", "lowest_plasmon_eV": 18.77, "interband_onset_eV": null, "reflectance_percent": {"450 nm": 55, "550 nm": 55, "633 nm": 58, "650 nm": 59}, "permittivity_at_633_nm": {"ε1": -4.5, "ε2": 22}, "interband_ε2": {"0.5 eV": 81, "0.75 eV": 69, "1 eV": 50, "1.25 eV": 37, "1.5 eV": 30, "2 eV": 21, "3 eV": 15, "5 eV": 9.0}, "plasmonic_quality_−ε1/ε2_at_633_nm": 0.21, "colour_CIELAB": {"L*": 79, "a*": 1, "b*": 1, "C*": 2}, "sunlight_absorbed_by_an_opaque_piece_percent": 38, "daylight_through_a_10_nm_film_percent": 22, "width_of_hyperbolic_range_eV": 0.0, "absorption_of_a_small_sphere_in_water_um2_per_um3": {"400 to 700 nm": 14, "700 to 1350 nm": 4.4}, "mean_interband_ε2_from_800_to_2500_nm": 52}, "ground_state": {"method": "r²SCAN", "program": "dft", "energy_above_hull_meV_per_atom": 46, "magnetic_order": "none"}, "notes_on_the_results": {"notes": ["The free electrons' plasma energy is 4.16 eV (4.5 along b, 4.3 along a and 3.7 perpendicular to the ab plane). The plasmon is given for light polarised in the direction in which the crystal conducts best. With the transitions between bands, the lowest plasmon lies at 18.77 eV, where that polarisation's ε₁ rises through zero and ε₂, with the free electrons' part, is 1.3.", "For light polarised in the direction in which the crystal conducts best, the ε₂ of the transitions between bands is already over 1 at 0.3 eV, the lowest energy that is looked at, so no onset is given. A clear window, in which it stays under 1 just above the plasmon, is looked for only where the plasmon lies under 5 eV.", "At 633 nm, by axis, ε is −9.9 + 24i along b, −4.0 + 24i at 39° from c and 0.54 + 17i at 17° from a. Depending on the polarisation, the reflectance runs from 50 to 65%, a contrast of 15 points.", "The absorption of a small sphere of it in water has no strong, clear peak between 0.5 and 5 eV, but rises to 56 μm² per μm³ by 5 eV. The sphere's plasmon needs ε₁ near −3.5 and a small ε₂.", "From 1.93 eV to 2.77 eV, ε₁ is negative for one polarisation and positive for another, and that is the widest of several such stretches. But to count as hyperbolic it has to be larger in size than ε₂ in both, and no such range is 0.05 eV wide. Within that stretch it comes nearest at 2.16 eV, where ε is −6.3 + 21i along b and 2.9 + 17i at 20° from a."]}, "run_times": {"this_property": ["r²SCAN single point with independent-particle optics (10 atoms, 384 k-points, 167 bands, k·p interpolation between the k-points): 62 s on 16 vCPUs (Intel Xeon)."]}}